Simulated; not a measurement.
{"material": "AgTa₀.₂₅Nb₀.₇₅O₃/SrSnO₃ on AgTa₀.₂₅Nb₀.₇₅O₃(001)", "family": "junctions of perovskite oxides", "design": {"substrate": "AgTa0.25Nb0.75O3", "face": "001", "first": "AgTa0.25Nb0.75O3", "second": "SrSnO3"}, "junction": "AgTa₀.₂₅Nb₀.₇₅O₃/SrSnO₃ on AgTa₀.₂₅Nb₀.₇₅O₃(001)", "structure": "perovskite", "substrate": "AgTa₀.₂₅Nb₀.₇₅O₃", "face": "(001)", "method": {"program": "dft", "version": "0.2.0 for most permittivities and relaxations of superlattices", "settings": "PAW at 520 eV. Each layer is relaxed in r²SCAN as a strained bulk crystal. Its band edges are those of a dielectric-dependent hybrid, which is PBE0 with its share of exact exchange set once to the inverse of the layer's electronic permittivity in r²SCAN. r²SCAN adds the shifts from a finer k-mesh and from spin–orbit coupling. The potentials at the atoms of an r²SCAN superlattice line up the two layers, whose middles are held while the interfaces relax, and the barriers are the mean of its two interfaces'."}, "check_against_measurements": {"summary": "The barrier for holes was compared with five measured junctions (Schafranek et al., 2011; Treske et al., 2015; Baniecki et al., 2017; Kim et al., 2019; Hoffmann et al., 2026), which are too few for a verdict. Two of the five are photoemission values that their authors think 0.3 and 0.4 eV too small, and two more junctions were left out since laboratories disagree. Its mean error was 0.58 eV in a value, more than the measured values' mean size of 0.34 eV, and 0.43 eV in a change between two junctions, which beats predicting no change (0.73 eV) only through one of the five. Two barriers calculated as 1.1 eV were measured as 0.16 and 0.30 eV, and one calculated as −0.54 eV as 0.15 eV. HSE06, which hadn't been chosen beforehand, did better on the same five, with 0.37 eV in a value and 0.16 eV in a change. The barrier for electrons did worse than predicting no change, with a mean error of 1.2 eV on six junctions, whose values were derived from valence offsets and gaps, or from tunnelling fits that their authors call underestimates (Kim et al., 2017 and 2019; Cho et al., 2021). Alloys and the gaps are unchecked.", "properties": {"barrier for holes": {"bar": "missed, with too few cases, an error in a change of 0.43 eV, against a bar of 0.35 and 0.73 for predicting no change, and an error in a value of 0.58 eV, against a bar of 0.17", "least_change_taken_as_resolved": "0.75 eV"}}, "failed": {"barrier for electrons": "an error in a change of 0.83 eV, against a bar of 0.13 and 0.27 for predicting no change"}}, "warnings": "An alloy is one small ordered cell, the interfaces are undoped, and the atoms don't vibrate. Whether a layer could be grown, or would relax its strain, separate or take another structure, is untested. Each bulk layer keeps a centre of inversion, so a ferroelectric is calculated unpolarised. The superlattice's free planes can polarise. In five junctions with a titanate, barring their moves in the plane changed the r²SCAN line-up by up to 0.05 eV. Relaxed in the DFT code's r²SCAN, eleven alloys' lattice constants lay from 0.1% below to 0.8% above the interpolated ones, so an alloy's strains can be out by that much. Two B cations in equal amounts are in rock-salt order, whose gap may be far from a random alloy's. The layers share an AO plane at one interface and a BO₂ plane at the other, and the barriers are the mean of the two. Those planes leave no charge even where the cations' valences differ, so any electron gas is left out.", "definitions": "The barrier for electrons is the second layer's conduction edge less the first's, and that for holes is the first's valence edge less the second's. Of the four methods, the last is the result, and the only one that the check against measurements speaks of. The substrate only sets the lattice in the plane. Strain is positive under tension, against a lattice that in an alloy is interpolated linearly between calculated ones.", "barriers_from_the_first_layer_into_the_second_eV": {"r²SCAN": {"electrons": 0.605, "holes": 0.657}, "HSE06": {"electrons": 0.536, "holes": 0.658}, "dielectric-dependent hybrid": {"electrons": 0.778, "holes": 1.331}, "that hybrid with spin–orbit coupling": {"electrons": 0.786, "holes": 1.413}}, "calculated_alignment": "straddling (type I)", "layers": [{"material": "AgTa₀.₂₅Nb₀.₇₅O₃", "is_an_ordered_model_of_an_alloy": true, "strains_along_the_cell_vectors_in_the_plane_percent": [0.0, 0.0], "principal_strains_in_the_plane_percent": [-0.0, -0.0], "strain_along_the_growth_percent": 0.06, "mean_bonds_A": {"Ta–O": 1.99, "Nb–O": 1.993}, "mean_B_O_B_angles_degrees": {"in the plane": 160.5, "across the plane": 161.5}, "electronic_permittivity_r2scan": 6.78, "share_of_exact_exchange": 0.148, "orbitals_of_the_edges_r2scan": {"valence": {"O 2p": 0.438, "Ag 4d": 0.557}, "conduction": {"Ta 5d": 0.03, "Nb 4d": 0.955, "Ag 4d": 0.011}}, "gap_eV": {"r²SCAN": 1.671, "HSE06": 2.686, "dielectric-dependent hybrid": 2.549, "that hybrid with spin–orbit coupling": 2.465}, "structure_before_relaxing_A": {"symbols": ["O", "O", "O", "O", "O", "O", "O", "O", "O", "O", "O", "O", "Ta", "Nb", "Nb", "Nb", "Ag", "Ag", "Ag", "Ag"], "cell": [[5.555, 0.0, 0.0], [0.0, 5.555, 0.0], [0.0, 0.0, 7.856]], "positions": [[1.249875, 1.527625, -0.196399], [4.027375, 1.249875, 0.196399], [1.527625, 4.305125, -0.196399], [4.305125, 4.027375, 0.196399], [0.277752, 0.0, 1.964], [2.499748, 2.7775, 1.964], [1.527625, 1.249875, 4.124399], [4.305125, 1.527625, 3.731601], [1.249875, 4.027375, 4.124399], [4.027375, 4.305125, 3.731601], [-0.277752, 0.0, 5.892], [3.055252, 2.7775, 5.892], [0.0, 0.0, 0.0], [2.7775, 2.7775, 0.0], [0.0, 0.0, 3.928], [2.7775, 2.7775, 3.928], [2.7775, 0.0, 1.964], [0.0, 2.7775, 1.964], [2.7775, 0.0, 5.892], [0.0, 2.7775, 5.892]]}, "structure_after_relaxing_A": {"symbols": ["O", "O", "O", "O", "O", "O", "O", "O", "O", "O", "O", "O", "Ta", "Nb", "Nb", "Nb", "Ag", "Ag", "Ag", "Ag"], "cell": [[5.555, 0.0, 0.0], [0.0, 5.555, 0.0], [-5e-06, 0.15061, 7.860706]], "positions": [[1.213693, 1.710335, 7.633322], [3.993797, 1.215977, 0.226633], [1.561198, 4.489632, 7.634073], [4.341302, 3.995275, 0.227385], [0.320089, 0.035947, 1.963858], [2.45669, 2.813454, 1.965225], [1.570655, 1.284262, 4.156753], [4.348366, 1.64356, 3.703544], [1.206629, 4.062049, 4.157162], [3.98434, 4.421348, 3.703953], [5.234906, 0.114663, 5.896848], [3.098305, 2.892155, 5.895482], [0.0, -0.0, -0.0], [2.7775, 2.7775, 0.0], [-3e-06, 0.075305, 3.930353], [2.777497, 2.852805, 3.930353], [2.769958, 0.038659, 1.967433], [0.010271, 2.816624, 1.968174], [2.785037, 0.111951, 5.893273], [-0.010276, 2.888985, 5.892532]]}}, {"material": "SrSnO₃", "is_an_ordered_model_of_an_alloy": false, "strains_along_the_cell_vectors_in_the_plane_percent": [-2.94, -2.94], "principal_strains_in_the_plane_percent": [-2.94, -2.94], "strain_along_the_growth_percent": 3.18, "mean_bonds_A": {"Sn–O": 2.041}, "mean_B_O_B_angles_degrees": {"in the plane": 153.5, "across the plane": 179.9}, "electronic_permittivity_r2scan": 3.92, "share_of_exact_exchange": 0.255, "orbitals_of_the_edges_r2scan": {"valence": {"O 2p": 0.986, "Sr 4p": 0.01}, "conduction": {"O 2s": 0.257, "O 2p": 0.146, "Sn 5s": 0.508, "Sr 4s": 0.007, "Sr 5s": 0.081}}, "gap_eV": {"r²SCAN": 2.934, "HSE06": 3.88, "dielectric-dependent hybrid": 4.658, "that hybrid with spin–orbit coupling": 4.663}, "structure_before_relaxing_A": {"symbols": ["O", "O", "O", "O", "O", "O", "O", "O", "O", "O", "O", "O", "Sn", "Sn", "Sn", "Sn", "Sr", "Sr", "Sr", "Sr"], "cell": [[5.555, 0.0, 0.0], [0.0, 5.555, 0.0], [0.0, 0.0, 8.239996]], "positions": [[1.249875, 1.527625, -0.205988], [4.027375, 1.249875, 0.205988], [1.527625, 4.305125, -0.205988], [4.305125, 4.027375, 0.205988], [0.277766, 0.0, 2.059999], [2.499734, 2.7775, 2.059999], [1.527625, 1.249875, 4.325986], [4.305125, 1.527625, 3.91401], [1.249875, 4.027375, 4.325986], [4.027375, 4.305125, 3.91401], [-0.277766, 0.0, 6.179997], [3.055266, 2.7775, 6.179997], [0.0, 0.0, 0.0], [2.7775, 2.7775, 0.0], [0.0, 0.0, 4.119998], [2.7775, 2.7775, 4.119998], [2.7775, 0.0, 2.059999], [0.0, 2.7775, 2.059999], [2.7775, 0.0, 6.179997], [0.0, 2.7775, 6.179997]]}, "structure_after_relaxing_A": {"symbols": ["O", "O", "O", "O", "O", "O", "O", "O", "O", "O", "O", "O", "Sn", "Sn", "Sn", "Sn", "Sr", "Sr", "Sr", "Sr"], "cell": [[5.555, 0.0, 0.0], [0.0, 5.555, 0.0], [0.0, -0.000482, 8.351444]], "positions": [[1.062111, 1.714908, 8.350482], [3.839611, 1.062111, 0.000963], [1.715389, 4.492408, 8.350482], [4.492889, 3.839611, 0.000963], [0.001516, -0.00012, 2.087861], [2.775984, 2.77738, 2.087861], [1.715389, 1.06187, 4.176685], [4.492889, 1.715149, 4.17476], [1.062111, 3.83937, 4.176685], [3.839611, 4.492649, 4.17476], [5.553484, -0.000361, 6.263583], [2.779016, 2.777139, 6.263583], [-0.0, 0.0, -0.0], [2.7775, 2.7775, -0.0], [-0.0, -0.000241, 4.175722], [2.7775, 2.777259, 4.175722], [2.777179, -0.00012, 2.087861], [0.000321, 2.77738, 2.087861], [2.777821, -0.000361, 6.263583], [-0.000321, 2.777139, 6.263583]]}}], "superlattice": {"thicknesses_A": {"AgTa₀.₂₅Nb₀.₇₅O₃": 21.6, "SrSnO₃": 27.1}, "atoms_held": [1, 3, 6, 8, 11, 14, 17, 20, 23, 26, 29, 31, 34, 36, 39, 42, 45, 48, 51, 53, 56, 59, 63, 66, 70, 73, 76, 79, 82, 85, 89, 92, 95, 98, 102, 105, 108, 111, 115, 118], "structure_before_relaxing_A": {"symbols": ["O", "O", "O", "O", "O", "O", "O", "O", "O", "O", "O", "O", "O", "O", "O", "O", "O", "O", "O", "O", "O", "O", "O", "O", "O", "O", "O", "O", "O", "O", "O", "O", "O", "Ta", "Ta", "Ta", "Nb", "Nb", "Nb", "Nb", "Nb", "Nb", "Nb", "Nb", "Ag", "Ag", "Ag", "Ag", "Ag", "Ag", "Ag", "Ag", "Ag", "Ag", "Ag", "O", "O", "O", "O", "O", "O", "O", "O", "O", "O", "O", "O", "O", "O", "O", "O", "O", "O", "O", "O", "O", "O", "O", "O", "O", "O", "O", "O", "O", "O", "O", "O", "O", "O", "O", "O", "O", "O", "O", "Sn", "Sn", "Sn", "Sn", "Sn", "Sn", "Sn", "Sn", "Sn", "Sn", "Sn", "Sn", "Sn", "Sr", "Sr", "Sr", "Sr", "Sr", "Sr", "Sr", "Sr", "Sr", "Sr", "Sr", "Sr", "Sr"], "cell": [[5.555, 0.0, 0.0], [0.0, 5.555, 0.0], [-1.4e-05, 0.412611, 48.759134]], "positions": [[1.213684, 1.972336, 48.53175], [1.213693, 1.710335, 7.633322], [1.213688, 1.860945, 15.494028], [3.993792, 1.366587, 8.087339], [3.993787, 1.517197, 15.948045], [1.561189, 4.751633, 48.532501], [1.561198, 4.489632, 7.634073], [1.561193, 4.640242, 15.494779], [4.341297, 4.145885, 8.088091], [4.341292, 4.296495, 15.948797], [0.320089, 0.035947, 1.963858], [0.320084, 0.186557, 9.824564], [0.320079, 0.337167, 17.68527], [2.45669, 2.813454, 1.965225], [2.456685, 2.964064, 9.825931], [2.45668, 3.114674, 17.686637], [1.570655, 1.284262, 4.156753], [1.57065, 1.434872, 12.017459], [1.570645, 1.585482, 19.878165], [4.348366, 1.64356, 3.703544], [4.348361, 1.79417, 11.56425], [4.348356, 1.94478, 19.424956], [1.206629, 4.062049, 4.157162], [1.206624, 4.212659, 12.017868], [1.206619, 4.363269, 19.878574], [3.98434, 4.421348, 3.703953], [3.984335, 4.571958, 11.564659], [3.98433, 4.722568, 19.425365], [5.234906, 0.114663, 5.896848], [5.234901, 0.265273, 13.757554], [3.098305, 2.892155, 5.895482], [3.0983, 3.042765, 13.756188], [3.098295, 3.193375, 21.616894], [0.0, 0.0, -0.0], [5.554995, 0.15061, 7.860706], [5.55499, 0.30122, 15.721412], [2.777495, 2.92811, 7.860706], [2.77749, 3.07872, 15.721412], [5.554997, 0.075305, 3.930353], [5.554992, 0.225915, 11.791059], [5.554987, 0.376525, 19.651765], [2.777497, 2.852805, 3.930353], [2.777492, 3.003415, 11.791059], [2.777487, 3.154025, 19.651765], [2.769958, 0.038659, 1.967433], [2.769953, 0.189269, 9.828139], [2.769948, 0.339879, 17.688845], [0.010271, 2.816624, 1.968174], [0.010266, 2.967234, 9.82888], [0.010261, 3.117844, 17.689586], [2.785037, 0.111951, 5.893273], [2.785032, 0.262561, 13.753979], [5.544724, 2.888985, 5.892532], [5.544719, 3.039595, 13.753238], [5.544714, 3.190205, 21.613944], [1.062097, 2.129447, 23.70384], [1.062097, 2.128965, 32.055284], [1.062097, 2.128483, 40.406728], [3.839597, 1.476168, 23.705765], [3.839597, 1.475686, 32.057209], [3.839597, 1.475204, 40.408653], [3.839611, 1.062111, 0.000963], [1.715375, 4.906947, 23.70384], [1.715375, 4.906465, 32.055284], [1.715375, 4.905983, 40.406728], [4.492875, 4.253668, 23.705765], [4.492875, 4.253186, 32.057209], [4.492875, 4.252704, 40.408653], [4.492889, 3.839611, 0.000963], [0.001502, 0.413937, 25.792663], [0.001502, 0.413455, 34.144107], [0.001502, 0.412973, 42.495551], [2.77597, 3.191437, 25.792663], [2.77597, 3.190955, 34.144107], [2.77597, 3.190473, 42.495551], [1.715375, 1.475927, 27.881487], [1.715375, 1.475445, 36.232931], [1.715375, 1.474963, 44.584375], [4.492875, 2.129206, 27.879562], [4.492875, 2.128724, 36.231006], [4.492875, 2.128242, 44.58245], [1.062097, 4.253427, 27.881487], [1.062097, 4.252945, 36.232931], [1.062097, 4.252463, 44.584375], [3.839597, 4.906706, 27.879562], [3.839597, 4.906224, 36.231006], [3.839597, 4.905742, 44.58245], [5.55347, 0.414178, 21.616941], [5.55347, 0.413696, 29.968385], [5.55347, 0.413214, 38.319829], [5.55347, 0.412732, 46.671273], [2.779002, 3.191196, 29.968385], [2.779002, 3.190714, 38.319829], [2.779002, 3.190232, 46.671273], [5.554986, 0.414057, 23.704802], [5.554986, 0.413575, 32.056246], [5.554986, 0.413093, 40.40769], [2.777486, 3.191557, 23.704802], [2.777486, 3.191075, 32.056246], [2.777486, 3.190593, 40.40769], [2.7775, 2.7775, -0.0], [5.554986, 0.413816, 27.880524], [5.554986, 0.413334, 36.231968], [5.554986, 0.412852, 44.583412], [2.777486, 3.191316, 27.880524], [2.777486, 3.190834, 36.231968], [2.777486, 3.190352, 44.583412], [2.777165, 0.413937, 25.792663], [2.777165, 0.413455, 34.144107], [2.777165, 0.412973, 42.495551], [0.000307, 3.191437, 25.792663], [0.000307, 3.190955, 34.144107], [0.000307, 3.190473, 42.495551], [2.777807, 0.414178, 21.616941], [2.777807, 0.413696, 29.968385], [2.777807, 0.413214, 38.319829], [2.777807, 0.412732, 46.671273], [5.554665, 3.191196, 29.968385], [5.554665, 3.190714, 38.319829], [5.554665, 3.190232, 46.671273]]}, "structure_after_relaxing_A": {"symbols": ["O", "O", "O", "O", "O", "O", "O", "O", "O", "O", "O", "O", "O", "O", "O", "O", "O", "O", "O", "O", "O", "O", "O", "O", "O", "O", "O", "O", "O", "O", "O", "O", "O", "Ta", "Ta", "Ta", "Nb", "Nb", "Nb", "Nb", "Nb", "Nb", "Nb", "Nb", "Ag", "Ag", "Ag", "Ag", "Ag", "Ag", "Ag", "Ag", "Ag", "Ag", "Ag", "O", "O", "O", "O", "O", "O", "O", "O", "O", "O", "O", "O", "O", "O", "O", "O", "O", "O", "O", "O", "O", "O", "O", "O", "O", "O", "O", "O", "O", "O", "O", "O", "O", "O", "O", "O", "O", "O", "O", "Sn", "Sn", "Sn", "Sn", "Sn", "Sn", "Sn", "Sn", "Sn", "Sn", "Sn", "Sn", "Sn", "Sr", "Sr", "Sr", "Sr", "Sr", "Sr", "Sr", "Sr", "Sr", "Sr", "Sr", "Sr", "Sr"], "cell": [[5.555, 0.0, 0.0], [0.0, 5.555, 0.0], [-1.4e-05, 0.412611, 48.759134]], "positions": [[1.173111, 1.930315, 48.458215], [1.213693, 1.710335, 7.633322], [1.181069, 1.91012, 15.540434], [3.993792, 1.366587, 8.087339], [3.960125, 1.48487, 15.945896], [1.565092, 4.760363, 48.47254], [1.561198, 4.489632, 7.634073], [1.581132, 4.665076, 15.484229], [4.341297, 4.145885, 8.088091], [4.368438, 4.283317, 15.915043], [0.276819, 0.032243, 1.949742], [0.320084, 0.186557, 9.824564], [0.266016, 0.297829, 17.684394], [2.461464, 2.750016, 1.996298], [2.456685, 2.964064, 9.825931], [2.508409, 3.199756, 17.685695], [1.617551, 1.227327, 4.153901], [1.57065, 1.434872, 12.017459], [1.64625, 1.557399, 19.779713], [4.416016, 1.682714, 3.720575], [4.348361, 1.79417, 11.56425], [4.403991, 2.047602, 19.4808], [1.165615, 4.001336, 4.132456], [1.206624, 4.212659, 12.017868], [1.194176, 4.387232, 19.898006], [3.94292, 4.478776, 3.708518], [3.984335, 4.571958, 11.564659], [3.906199, 4.854563, 19.541652], [5.23941, 0.1113, 5.897248], [5.234901, 0.265273, 13.757554], [3.077521, 2.885405, 5.8949], [3.0983, 3.042765, 13.756188], [3.008856, 3.18902, 21.606398], [0.028019, -0.028982, 0.017391], [5.554995, 0.15061, 7.860706], [5.662441, 0.315116, 15.699481], [2.777495, 2.92811, 7.860706], [2.894989, 3.062947, 15.73816], [5.725365, 0.037548, 3.976854], [5.554992, 0.225915, 11.791059], [5.432495, 0.456326, 19.641059], [2.955659, 2.871819, 3.881927], [2.777492, 3.003415, 11.791059], [2.639338, 3.187514, 19.6786], [2.808288, 0.058675, 1.939041], [2.769953, 0.189269, 9.828139], [2.747139, 0.319287, 17.656776], [0.040615, 2.778824, 1.919618], [0.010266, 2.967234, 9.82888], [0.025865, 3.172173, 17.703071], [2.82042, 0.122751, 5.917227], [2.785032, 0.262561, 13.753979], [5.562696, 2.857524, 5.895368], [5.544719, 3.039595, 13.753238], [5.503186, 3.243575, 21.769127], [1.069598, 2.112887, 23.542075], [1.062097, 2.128965, 32.055284], [1.059913, 2.133393, 40.391269], [3.813719, 1.474042, 23.801631], [3.839597, 1.475686, 32.057209], [3.845388, 1.481281, 40.429455], [3.94551, 1.067546, 0.024835], [1.680569, 4.896263, 23.679891], [1.715375, 4.906465, 32.055284], [1.720076, 4.910389, 40.392518], [4.417654, 4.3179, 23.891921], [4.492875, 4.253186, 32.057209], [4.489185, 4.25893, 40.430885], [4.453275, 3.89468, 0.044554], [0.107187, 0.485837, 25.796902], [0.001502, 0.413455, 34.144107], [0.072234, 0.405687, 42.499735], [2.647581, 3.13714, 25.799203], [2.77597, 3.190955, 34.144107], [2.711102, 3.178626, 42.500111], [1.720516, 1.461255, 27.96117], [1.715375, 1.475445, 36.232931], [1.697445, 1.492922, 44.666488], [4.484522, 2.116577, 27.862797], [4.492875, 2.128724, 36.231006], [4.499356, 2.126673, 44.513475], [1.05953, 4.247113, 27.901484], [1.062097, 4.252945, 36.232931], [1.084504, 4.271805, 44.659252], [3.855319, 4.88131, 27.82018], [3.839597, 4.906224, 36.231006], [3.842135, 4.907187, 44.508595], [5.374581, 0.429867, 21.595289], [5.516253, 0.398652, 29.970519], [5.55347, 0.413214, 38.319829], [5.390404, 0.375797, 46.694385], [2.805483, 3.212999, 29.970596], [2.779002, 3.190714, 38.319829], [2.960694, 3.171468, 46.662609], [5.529089, 0.424352, 23.71062], [5.554986, 0.413575, 32.056246], [5.559933, 0.416061, 40.409149], [2.768856, 3.188609, 23.71411], [2.777486, 3.191075, 32.056246], [2.775061, 3.193285, 40.408184], [2.777177, 2.74798, -0.012515], [5.560504, 0.409872, 27.881462], [5.554986, 0.413334, 36.231968], [5.548677, 0.413295, 44.589708], [2.768489, 3.176987, 27.882221], [2.777486, 3.190834, 36.231968], [2.79096, 3.191331, 44.586298], [2.760405, 0.389144, 25.807575], [2.777165, 0.413455, 34.144107], [2.764583, 0.430904, 42.494397], [0.007278, 3.173778, 25.795636], [0.000307, 3.190955, 34.144107], [0.016631, 3.20807, 42.494575], [2.73422, 0.414264, 21.728109], [2.795969, 0.389783, 29.9717], [2.777807, 0.413214, 38.319829], [2.794538, 0.413169, 46.65849], [5.550003, 3.180153, 29.965735], [5.554665, 3.190714, 38.319829], [5.551243, 3.194757, 46.657001]]}}, "run_times": ["r²SCAN relaxation of a strained layer in the DFT code, 4 runs (20 atoms): 31 to 85 s each on 16 vCPUs (AMD EPYC, Intel Xeon).", "r²SCAN bands and permittivity of a strained layer in the DFT code, 2 runs (20 atoms): 71 to 183 s each on 16 vCPUs (AMD EPYC, Intel Xeon).", "r²SCAN, HSE06, dielectric-dependent hybrid and spin–orbit levels of a strained layer in the DFT code, 2 runs (20 atoms): 139 to 152 s each on 16 vCPUs (AMD EPYC, Intel Xeon).", "r²SCAN relaxation of the superlattice (120 atoms): 478 s on 16 vCPUs (Intel Xeon)."]}